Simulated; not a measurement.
{"formula": "FeSi2", "space_group": "Fm-3m", "property": "magnetic moments under pressure", "method": {"name": "r²SCAN, from cells of slightly less and more volume with the shape and atoms relaxed, at 0 K", "program": "dft", "known_error": "In our tests of r²SCAN on three strongly magnetic metals, the net moment's fall with pressure was within 12% of the measured one in two of them, but three times too small in YFe₂, and in 29 crystals whose d ln m/d ln V was 1 or more, another meta-GGA found no magnetic order in half, and typically differed by a factor of two in the rest."}, "notes": ["The remaining notes are on the crystal's structure and ground state.", "r²SCAN puts the magnetic metals Cr, Fe and Co too low in energy beside many of their compounds, so one that has been made can seem unstable, most of all where that element is among its competing phases.", "r²SCAN can give a metal moments that are too large, or that the real one lacks, and can choose the wrong order."], "caution": "The crystal's structure or ground state is in some doubt; see the notes after the results.", "values": {"log_moment_slope_with_log_volume": 5.97, "hydrostatic_bulk_modulus_GPa": 151}, "measured": ["Measured on FeSi2 (Cmce): bulk modulus 243.5 GPa."], "structure": {"cell": {"a": 5.37}, "sites": [["Fe", "4a", 0, 0, 0], ["Si", "8c", 0.25, 0.25, 0.25]], "relaxed_in": "r²SCAN", "starting_structure": "a calculated one from the Materials Cloud three-dimensional crystals database, as copied in the data set Massive Atomic Diversity"}, "ground_state": {"method": "r²SCAN", "program": "dft", "energy_above_hull_meV_per_atom": 205, "magnetic_order": "antiferromagnetic"}, "notes_on_the_results": {"notes": ["With 2% less and more volume (steps of 0.02 in ln V), and the shape and atoms relaxed, in the same magnetic order, the pressure changes by +3.22 and −2.82 GPa, which is a bulk modulus of 151 GPa.", "The integral of the spin density's size, which is 0.38 μB per atom, changes by −11.78% when squeezed and by +12.09% when stretched, so d ln m/d ln V is 5.97.", "The remaining notes are on the crystal's structure and ground state.", "The crystal lies 205 meV per atom above another structure of this formula, a measured one (COD 2106045) in space group Cmce.", "In its magnetic order, a distortion strains the crystal by up to 0.3%, which is averaged out in the structure that is given."]}, "run_times": {"this_property": ["r²SCAN relaxation in a fixed cell, 7 runs (6 atoms, 1,323 k-points, spin-polarised): from 5 s (1 step) to 8 s (3 steps) on 16 vCPUs (AMD EPYC), summing to 48 s."]}}